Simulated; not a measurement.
{"formula": "Mn2ZnC", "space_group": "R-3m", "property": "magnetic moments under pressure", "method": {"name": "r²SCAN, from cells of slightly less and more volume with the shape and atoms relaxed, at 0 K", "program": "dft", "known_error": "In our tests of r²SCAN on three strongly magnetic metals, the net moment's fall with pressure was within 12% of the measured one in two of them, but three times too small in YFe₂, and in 29 crystals whose d ln m/d ln V was 1 or more, another meta-GGA found no magnetic order in half, and typically differed by a factor of two in the rest."}, "notes": ["r²SCAN can give V, Cr or Mn moments that are too large, or that the real metal lacks, and may then make it far too soft. In one test, on ten metals in which a third or more of the atoms were of those elements and had at least 1 μB, three bulk moduli were 24 to 43% below the measured ones, and the rest within 18%.", "The remaining notes are on the crystal's structure and ground state.", "r²SCAN can give a metal moments that are too large, or that the real one lacks, and can choose the wrong order."], "caution": "The crystal's structure or ground state is in some doubt; see the notes after the results.", "structure": {"cell": {"a": 2.856, "c": 19.182}, "sites": [["Mn", "6c", 0, 0, 0.2233], ["Zn", "3a", 0, 0, 0], ["C", "3b", 0, 0, 0.5]], "relaxed_in": "r²SCAN", "starting_structure": "a calculated one from the Alexandria database"}, "values": {"log_moment_slope_with_log_volume": 0.89, "hydrostatic_bulk_modulus_GPa": 129}, "ground_state": {"method": "r²SCAN", "program": "dft", "energy_above_hull_meV_per_atom": 28, "magnetic_order": "ferromagnetic", "kind_of_order_is_decided_in_this_method": false}, "notes_on_the_results": {"notes": ["With 2% less and more volume (steps of 0.02 in ln V), and the shape and atoms relaxed, in the same magnetic order, the pressure changes by +2.78 and −2.38 GPa, which is a bulk modulus of 129 GPa. Each 1% of volume changes a by 0.35% and c by 0.31%.", "The integral of the spin density's size, which is 1.53 μB per atom, changes by −1.72% when squeezed and by +1.85% when stretched, so d ln m/d ln V is 0.89. The net moment changes by −0.079 and +0.096 μB per formula unit.", "The remaining notes are on the crystal's structure and ground state.", "Another structure of this formula, one from OQMD in space group P6_3/mmc, lies 7 meV per atom below the crystal.", "The magnetic order is undecided, since the lowest states are too close to rank with confidence."]}, "run_times": {"this_property": ["r²SCAN relaxation in a fixed cell, 5 runs (4 atoms, 6,125 k-points, spin-polarised): from 13 s (1 step) to 26 s (3 steps) on 16 vCPUs, summing to 97 s."]}}